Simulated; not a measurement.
{"formula": "CdF2", "space_group": "Fm-3m", "property": "relaxed structure and ground state", "method": {"name": "rev-vdW-DF2", "program": "VASP 6.6.1", "in_general": "The crystal is relaxed with density functional theory in VASP, a plane-wave PAW code, using rev-vdW-DF2, a nonlocal van der Waals functional, with spin. DFT starts from a learned potential's guess (PET-MAD or PET-OMat) where that lies near the starting structure, and from the starting structure too where the guess goes far. A few collinear magnetic orders are tried wherever a moment survives, and the relaxation keeps the starting symmetry unless such an order lowers it. All this is at 0 K, for perfectly ordered crystals, without zero-point energy, spin–orbit coupling or a Hubbard U. VASP gives the energies, forces and stresses, and our own optimiser moves the atoms and the cell, with the stress corrected for the finite cutoff."}, "values": {"volume_Å3_per_atom": 13.31, "density_g_per_cm3": 6.26, "formation_energy_eV_per_atom": -2.273, "band_gap_eV": 2.92, "least_direct_gap_eV": 3.43, "magnetic_order": "none"}, "structure": {"cell": {"a": 5.425}, "sites": [["Cd", "4a", 0, 0, 0], ["F", "8c", 0.25, 0.25, 0.25]], "relaxed_in": "rev-vdW-DF2", "starting_structure": "a measured one from the Crystallography Open Database", "before_relaxation": {"space_group": "Fm-3m", "cell": {"a": 5.388}, "sites": [["Cd", "4a", 0, 0, 0], ["F", "8c", 0.25, 0.25, 0.25]]}}, "measured": ["Measured at an unlisted temperature: a = 5.388 Å (Wyckoff, Crystal Structures, volume 1, 1963; COD 9009006). The relaxed volume is 2.1% larger."], "notes_on_the_results": {"notes": ["Relaxed CdF₂: space group Fm-3m, 3 atoms in the primitive cell, 13.31 Å³ per atom, 6.26 g/cm³", "Neighbours: Cd has 8 F at 2.35 Å [CdF₈ cube]. F has 4 Cd at 2.35 Å. The shortest Cd–Cd distance is 3.84 Å.", "Formation energy: −2.273 eV per atom, from hcp Cd (space group P6_3/mmc) and F₂ molecules.", "Magnetism: no moments survive from a start with parallel spins.", "Band gap (rev-vdW-DF2): 2.92 eV, indirect, from W to Γ. The least direct gap is 3.43 eV, at Γ."]}, "run_times": {"this_calculation": ["VASP, rev-vdW-DF2 single point, 2 runs (3 atoms): 11 s (8×8×8 k-mesh) and 16 s (5×5×5 k-mesh, spin-polarised, light settings) on 16 vCPUs (AMD EPYC).", "The learned potential PET-OMat, finite-difference Hessian to precondition DFT's relaxation (3 atoms): 10 s on 4 vCPUs (AMD EPYC).", "VASP, rev-vdW-DF2 relaxation (3 atoms, 5×5×5 k-mesh, 3 steps): 19 s on 16 vCPUs (AMD EPYC).", "VASP, rev-vdW-DF2 single point with band energies (3 atoms, 6×6×6 k-mesh, bands at 83 k-points): 25 s on 16 vCPUs (AMD EPYC).", "Together these used 20 vCPU-minutes."]}}